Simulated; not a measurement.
{"formula": "CsYMgSe3", "space_group": "Cmcm", "property": "refractive index and optical absorption", "method": {"name": "r²SCAN+rVV10 by independent particles, moved to HSE06's gap, without excitons, local fields, phonons or spin–orbit coupling", "program": "dft", "known_error": "In our tests on 54 crystals with direct gaps over 1.2 eV, it missed the refractive index measured below the gap by 3% on average, while Abbe numbers were about a quarter too high, and absorption near the edge was often only half the measured."}, "notes": ["The onsets share the error of HSE06's gap. In our tests on 150 semiconductors to which it gave 1 to 4 eV, HSE06 missed the measured gap by 0.3 eV on average, and was up to about 1 eV too narrow in ionic ones.", "Coordinates of k are in the reciprocal axes of the conventional cell.", "The remaining notes are on the crystal's structure and ground state.", "The gap in r²SCAN+rVV10 is typically 20 to 30% too narrow, by our tests."], "caution": "Some of these results are doubtful; see the notes after them.", "structure": {"cell": {"a": 4.232, "b": 15.783, "c": 11.122}, "sites": [["Cs", "4c", 0, 0.2607, 0.25], ["Y", "4a", 0, 0, 0], ["Mg", "4c", 0, 0.5409, 0.25], ["Se", "4c", 0, 0.9468, 0.25], ["Se", "8f", 0, 0.381, 0.5522]], "relaxed_in": "r²SCAN+rVV10", "starting_structure": "a calculated one from the Alexandria database"}, "values": {"refractive_index_at_long_wavelengths": 2.18, "electronic_permittivity": 4.77, "refractive_index_at_589_nm": 2.3, "refractive_index_at_589_nm_by_polarisation": {"along a": 2.34, "along b": 2.23, "along c": 2.32}, "birefringence_at_long_wavelengths": 0.086, "birefringence_at_589_nm": 0.116, "abbe_number": 14, "onset_of_direct_absorption_at_1_per_μm_eV": 3.41, "onset_above_band_gap_eV": 0.1, "onset_of_direct_absorption_at_10_per_μm_eV": 3.87, "direct_absorption_at_589_nm_per_μm": 0, "efficiency_of_an_ideal_solar_cell_0.5_μm_thick_by_direct_absorption_percent": 1.6}, "ground_state": {"method": "r²SCAN+rVV10", "program": "dft", "energy_above_hull_meV_per_atom": 12, "magnetic_order": "none"}, "notes_on_the_results": {"notes": ["Every transition is moved up by 0.50 eV, which makes the least direct gap 3.39 eV, as in HSE06. The band gap in HSE06 is 3.31 eV, and without phonons nothing is absorbed between the two.", "The transition across r²SCAN+rVV10's least direct gap, at the zone-boundary point k = (0, 1, 0), is allowed: its Kane energy 2|p|²/m is 1.57 eV, as a mean over polarisations (4.7 along a, 0.00 along b and 0.00 along c).", "Some polarisation reaches 1 per μm at 3.39 eV, and at 3.67 eV all of them do, a spread of 0.28 eV. By axis, it is first reached at 3.39 eV along a, 3.67 eV along b and 3.61 eV along c.", "Up to 10 eV, the mean ε₂, smoothed by 0.1 eV, has peaks of 6.3 at 4.7 eV and 7.5 at 6.5 eV.", "Spin–orbit coupling, which is left out, narrows the least direct gap by 0.10 eV, and may move the onsets by as much."]}, "run_times": {"this_property": ["HSE06 single point with band energies (12 atoms, 24 k-points, bands at 3 k-points): 18 s on 16 vCPUs (AMD EPYC).", "r²SCAN+rVV10 single point with independent-particle optics (12 atoms, 81 k-points, 153 bands, k·p interpolation between the k-points): 2.3 min on 4 vCPUs (Intel Xeon).", "r²SCAN+rVV10 single point with independent-particle optics (12 atoms, 81 k-points, 1 k-point for the optics, 38 empty bands): 53 s on 4 vCPUs (Intel Xeon).", "Together these used 17 vCPU-minutes."]}}